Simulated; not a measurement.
{"material": "amorphous Hf₀.₈Al₀.₂O₁.₃₈N₀.₃₅ on 4H-SiC", "family": "amorphous insulators on GaN and silicon carbide", "design": {"channel": "4H-SiC", "host": "Hf", "guest": "Al", "share": 0.2, "nitrogen": 0.2}, "what": "one periodic stack of amorphous Hf₀.₈Al₀.₂O₁.₃₈N₀.₃₅ and 4H-SiC(0001), with two interfaces", "formula": "Al7Hf29C120H24N15O58Si120", "method": "Quenched from the melt with the learned potential PET-MAD, and partly relaxed in r²SCAN with the channel's inner planes held. The barriers use this stack's line-up, HSE06 edges for the channel, and dielectric-dependent PBE0 edges for the vibrating glass. The channel is two mirrored halves, whose backs are capped with hydrogen and face each other across a gap.", "check_against_measurements": {"summary": "Barriers for holes were compared with 18 photoemission values from three groups, mostly of simple oxides on GaN. A change of insulator within one group's values was 0.63 eV off, against 1.03 eV for predicting no change, but among the metal oxides alone it was hardly better than predicting no change. Barriers for electrons failed the same check (1.6 eV off, no better than no change), and oxynitrides, the interface's own dipole and the other properties are unchecked.", "properties": {"barrier for holes": {"bar": "missed, with an error in a change of 0.63 eV, where 0.5 was allowed and predicting no change gives 1.03", "least_change_taken_as_resolved": "0.65 eV"}}, "failed": {"barrier for electrons": "an error in a change of 1.63 eV, against a bar of 0.50 and 1.60 for predicting no change"}}, "known_limit": "Against 12 measured cases on GaN and SiC, ten of this method's conduction edges were within about 0.8 eV, as often high as low. MgO's was about 3 eV too low, and that of an oxide of Al and Ti 1.5 eV too high. So a change in the barrier for electrons between insulators was no better than predicting none.", "caveats": ["By our own rule, a cell is partly crystallised if its cations' strongest Bragg peak is over half a perfect crystal's. Glassy ones have 0.15 to 0.4 of it, and some lie between.", "The hybrid's gaps of these glasses can miss those of real films by about 2 eV either way. Silica's is 9.9 eV against a measured 8.9 (Afanas'ev and Stesmans, 2000), and MgO's barriers on GaN are 2.3 eV for holes and 0.1 for electrons, against a measured 1.2 and 2.8 (Supardan and colleagues, 2019)."], "against_photoemission": "This very pair wasn't compared. In the check's HfO₂ on 4H-SiC, the insulator's conduction edge over the channel's valence edge is 0.23 eV above one group's measured value, and the barrier for holes is 0.57 eV above one group's measured value. Nitrogen moves the valence edge, and this design may miss by another amount.", "quench_ps": 13.8, "partly_crystallised": false, "strongest_bragg_peak_of_the_cations": 0.441, "barriers_ev": {"electrons": 0.346, "holes": 1.384}, "r2scan_gap_at_one_k_point_ev": 2.912, "largest_force_left_ev_angstrom": 0.148, "structure_from_learned_potential": {"lattice_angstrom": [[9.228, 5.328, 0.0], [-9.228, 5.328, 0.0], [0.0, 0.0, 43.486]], "sites_fractional": [["Si", 0.9999, 0.4996, 0.6315], ["Si", 0.166, 0.8315, 0.6305], ["Si", 0.0085, 0.0056, 0.6334], ["Si", 0.168, 0.3342, 0.6301], ["Si", 0.336, 0.6641, 0.6265], ["Si", 0.3346, 0.1663, 0.6278], ["Si", 0.4994, 0.4977, 0.6297], ["Si", 0.6717, 0.8343, 0.6289], ["Si", 0.4993, 0.9956, 0.6309], ["Si", 0.665, 0.3293, 0.6322], ["Si", 0.8325, 0.6651, 0.6324], ["Si", 0.8329, 0.1654, 0.6302], ["C", 0.167, 0.665, 0.6156], ["C", 0.3339, 0.9978, 0.6159], ["C", 0.1684, 0.1677, 0.6156], ["C", 0.334, 0.497, 0.6143], ["C", 0.5038, 0.8335, 0.615], ["C", 0.5021, 0.3324, 0.6155], ["C", 0.6676, 0.6658, 0.6162], ["C", 0.8388, 0.0016, 0.6166], ["C", 0.6655, 0.1641, 0.6165], ["C", 0.8323, 0.4978, 0.6169], ["C", 0.9994, 0.8344, 0.6173], ["C", 0.9995, 0.3329, 0.6164], ["Si", 0.1657, 0.666, 0.5722], ["Si", 0.3333, 0.9993, 0.5723], ["Si", 0.1663, 0.1663, 0.5723], ["Si", 0.3333, 0.4989, 0.5716], ["Si", 0.5011, 0.834, 0.5718], ["Si", 0.5009, 0.3334, 0.5722], ["Si", 0.6672, 0.6665, 0.5725], ["Si", 0.835, 0.0004, 0.5727], ["Si", 0.6665, 0.1666, 0.5727], ["Si", 0.8331, 0.4995, 0.5731], ["Si", 0.9994, 0.8337, 0.5733], ["Si", 0.9996, 0.3335, 0.5727], ["C", 0.1667, 0.5, 0.5579], ["C", 0.3333, 0.8333, 0.5579], ["C", 0.1667, 1.0, 0.5579], ["C", 0.3333, 0.3333, 0.5579], ["C", 0.5, 0.6667, 0.5579], ["C", 0.5, 0.1667, 0.5579], ["C", 0.6667, 0.5, 0.5579], ["C", 0.8333, 0.8333, 0.5579], ["C", 0.6667, 1.0, 0.5579], ["C", 0.8333, 0.3333, 0.5579], ["C", 0.0, 0.6667, 0.5579], ["C", 0.0, 0.1667, 0.5579], ["Si", 0.1667, 0.5, 0.5144], ["Si", 0.3333, 0.8333, 0.5144], ["Si", 0.1667, 1.0, 0.5144], ["Si", 0.3333, 0.3333, 0.5144], ["Si", 0.5, 0.6667, 0.5144], ["Si", 0.5, 0.1667, 0.5144], ["Si", 0.6667, 0.5, 0.5144], ["Si", 0.8333, 0.8333, 0.5144], ["Si", 0.6667, 1.0, 0.5144], ["Si", 0.8333, 0.3333, 0.5144], ["Si", 0.0, 0.6667, 0.5144], ["Si", 0.0, 0.1667, 0.5144], ["C", 0.1667, 0.6667, 0.4999], ["C", 0.3333, 0.0, 0.4999], ["C", 0.1667, 0.1667, 0.4999], ["C", 0.3333, 0.5, 0.4999], ["C", 0.5, 0.8333, 0.4999], ["C", 0.5, 0.3333, 0.4999], ["C", 0.6667, 0.6667, 0.4999], ["C", 0.8333, 0.0, 0.4999], ["C", 0.6667, 0.1667, 0.4999], ["C", 0.8333, 0.5, 0.4999], ["C", 0.0, 0.8333, 0.4999], ["C", 0.0, 0.3333, 0.4999], ["Si", 0.1667, 0.6667, 0.4565], ["Si", 0.3333, 0.0, 0.4565], ["Si", 0.1667, 0.1667, 0.4565], ["Si", 0.3333, 0.5, 0.4565], ["Si", 0.5, 0.8333, 0.4565], ["Si", 0.5, 0.3333, 0.4565], ["Si", 0.6667, 0.6667, 0.4565], ["Si", 0.8333, 0.0, 0.4565], ["Si", 0.6667, 0.1667, 0.4565], ["Si", 0.8333, 0.5, 0.4565], ["Si", 0.0, 0.8333, 0.4565], ["Si", 0.0, 0.3333, 0.4565], ["C", 1.0, 0.5, 0.4421], ["C", 0.1667, 0.8333, 0.4421], ["C", 0.0, 0.0, 0.4421], ["C", 0.1667, 0.3333, 0.4421], ["C", 0.3333, 0.6667, 0.4421], ["C", 0.3333, 0.1667, 0.4421], ["C", 0.5, 0.5, 0.4421], ["C", 0.6667, 0.8333, 0.4421], ["C", 0.5, 1.0, 0.4421], ["C", 0.6667, 0.3333, 0.4421], ["C", 0.8333, 0.6667, 0.4421], ["C", 0.8333, 0.1667, 0.4421], ["Si", 1.0, 0.5, 0.3986], ["Si", 0.1667, 0.8333, 0.3986], ["Si", 0.0, 0.0, 0.3986], ["Si", 0.1667, 0.3333, 0.3986], ["Si", 0.3333, 0.6667, 0.3986], ["Si", 0.3333, 0.1667, 0.3986], ["Si", 0.5, 0.5, 0.3986], ["Si", 0.6667, 0.8333, 0.3986], ["Si", 0.5, 1.0, 0.3986], ["Si", 0.6667, 0.3333, 0.3986], ["Si", 0.8333, 0.6667, 0.3986], ["Si", 0.8333, 0.1667, 0.3986], ["C", 0.1667, 0.6667, 0.3841], ["C", 0.3333, 0.0, 0.3841], ["C", 0.1667, 0.1667, 0.3841], ["C", 0.3333, 0.5, 0.3841], ["C", 0.5, 0.8333, 0.3841], ["C", 0.5, 0.3333, 0.3841], ["C", 0.6667, 0.6667, 0.3841], ["C", 0.8333, 0.0, 0.3841], ["C", 0.6667, 0.1667, 0.3841], ["C", 0.8333, 0.5, 0.3841], ["C", 0.0, 0.8333, 0.3841], ["C", 0.0, 0.3333, 0.3841], ["H", 0.1667, 0.6667, 0.3595], ["H", 0.3333, 0.0, 0.3595], ["H", 0.1667, 0.1667, 0.3595], ["H", 0.3333, 0.5, 0.3595], ["H", 0.5, 0.8333, 0.3595], ["H", 0.5, 0.3333, 0.3595], ["H", 0.6667, 0.6667, 0.3595], ["H", 0.8333, 0.0, 0.3595], ["H", 0.6667, 0.1667, 0.3595], ["H", 0.8333, 0.5, 0.3595], ["H", 0.0, 0.8333, 0.3595], ["H", 0.0, 0.3333, 0.3595], ["Si", 0.0001, 0.5018, 0.0005], ["Si", 0.1635, 0.8335, 0.0007], ["Si", 0.9959, 0.9985, 0.9989], ["Si", 0.1695, 0.3352, 0.9988], ["Si", 0.3329, 0.6669, 0.999], ["Si", 0.3296, 0.1674, 0.9993], ["Si", 0.4994, 0.5059, 0.0018], ["Si", 0.6684, 0.8397, 0.999], ["Si", 0.4999, 0.0068, 0.9983], ["Si", 0.6666, 0.34, 0.0004], ["Si", 0.8369, 0.67, 0.0026], ["Si", 0.8358, 0.1724, 0.9988], ["C", 0.1677, 0.669, 0.0143], ["C", 0.3317, 0.0011, 0.0138], ["C", 0.164, 0.1667, 0.0136], ["C", 0.3327, 0.5025, 0.015], ["C", 0.4996, 0.837, 0.0131], ["C", 0.4981, 0.3359, 0.0139], ["C", 0.6688, 0.672, 0.0144], ["C", 0.8327, 0.0041, 0.0142], ["C", 0.6673, 0.1719, 0.0135], ["C", 0.8333, 0.5014, 0.0153], ["C", 0.001, 0.836, 0.0155], ["C", 0.0026, 0.3361, 0.0138], ["Si", 0.1673, 0.6672, 0.0578], ["Si", 0.333, 0.9999, 0.0576], ["Si", 0.1659, 0.1666, 0.0573], ["Si", 0.3328, 0.5003, 0.0581], ["Si", 0.5, 0.8342, 0.0572], ["Si", 0.4994, 0.3333, 0.0578], ["Si", 0.667, 0.6682, 0.0581], ["Si", 0.8331, 0.0009, 0.0575], ["Si", 0.6668, 0.1673, 0.0574], ["Si", 0.8333, 0.4997, 0.0584], ["Si", 0.0006, 0.8342, 0.0584], ["Si", 0.0006, 0.3334, 0.0575], ["C", 0.1667, 0.5, 0.0723], ["C", 0.3333, 0.8333, 0.0723], ["C", 0.1667, 1.0, 0.0723], ["C", 0.3333, 0.3333, 0.0723], ["C", 0.5, 0.6667, 0.0723], ["C", 0.5, 0.1667, 0.0723], ["C", 0.6667, 0.5, 0.0723], ["C", 0.8333, 0.8333, 0.0723], ["C", 0.6667, 1.0, 0.0723], ["C", 0.8333, 0.3333, 0.0723], ["C", 0.0, 0.6667, 0.0723], ["C", 0.0, 0.1667, 0.0723], ["Si", 0.1667, 0.5, 0.1158], ["Si", 0.3333, 0.8333, 0.1158], ["Si", 0.1667, 1.0, 0.1158], ["Si", 0.3333, 0.3333, 0.1158], ["Si", 0.5, 0.6667, 0.1158], ["Si", 0.5, 0.1667, 0.1158], ["Si", 0.6667, 0.5, 0.1158], ["Si", 0.8333, 0.8333, 0.1158], ["Si", 0.6667, 1.0, 0.1158], ["Si", 0.8333, 0.3333, 0.1158], ["Si", 0.0, 0.6667, 0.1158], ["Si", 0.0, 0.1667, 0.1158], ["C", 0.1667, 0.6667, 0.1303], ["C", 0.3333, 0.0, 0.1303], ["C", 0.1667, 0.1667, 0.1303], ["C", 0.3333, 0.5, 0.1303], ["C", 0.5, 0.8333, 0.1303], ["C", 0.5, 0.3333, 0.1303], ["C", 0.6667, 0.6667, 0.1303], ["C", 0.8333, 0.0, 0.1303], ["C", 0.6667, 0.1667, 0.1303], ["C", 0.8333, 0.5, 0.1303], ["C", 0.0, 0.8333, 0.1303], ["C", 0.0, 0.3333, 0.1303], ["Si", 0.1667, 0.6667, 0.1737], ["Si", 0.3333, 0.0, 0.1737], ["Si", 0.1667, 0.1667, 0.1737], ["Si", 0.3333, 0.5, 0.1737], ["Si", 0.5, 0.8333, 0.1737], ["Si", 0.5, 0.3333, 0.1737], ["Si", 0.6667, 0.6667, 0.1737], ["Si", 0.8333, 0.0, 0.1737], ["Si", 0.6667, 0.1667, 0.1737], ["Si", 0.8333, 0.5, 0.1737], ["Si", 0.0, 0.8333, 0.1737], ["Si", 0.0, 0.3333, 0.1737], ["C", 1.0, 0.5, 0.1881], ["C", 0.1667, 0.8333, 0.1881], ["C", 0.0, 0.0, 0.1881], ["C", 0.1667, 0.3333, 0.1881], ["C", 0.3333, 0.6667, 0.1881], ["C", 0.3333, 0.1667, 0.1881], ["C", 0.5, 0.5, 0.1881], ["C", 0.6667, 0.8333, 0.1881], ["C", 0.5, 1.0, 0.1881], ["C", 0.6667, 0.3333, 0.1881], ["C", 0.8333, 0.6667, 0.1881], ["C", 0.8333, 0.1667, 0.1881], ["Si", 1.0, 0.5, 0.2316], ["Si", 0.1667, 0.8333, 0.2316], ["Si", 0.0, 0.0, 0.2316], ["Si", 0.1667, 0.3333, 0.2316], ["Si", 0.3333, 0.6667, 0.2316], ["Si", 0.3333, 0.1667, 0.2316], ["Si", 0.5, 0.5, 0.2316], ["Si", 0.6667, 0.8333, 0.2316], ["Si", 0.5, 1.0, 0.2316], ["Si", 0.6667, 0.3333, 0.2316], ["Si", 0.8333, 0.6667, 0.2316], ["Si", 0.8333, 0.1667, 0.2316], ["C", 0.1667, 0.6667, 0.2461], ["C", 0.3333, 0.0, 0.2461], ["C", 0.1667, 0.1667, 0.2461], ["C", 0.3333, 0.5, 0.2461], ["C", 0.5, 0.8333, 0.2461], ["C", 0.5, 0.3333, 0.2461], ["C", 0.6667, 0.6667, 0.2461], ["C", 0.8333, 0.0, 0.2461], ["C", 0.6667, 0.1667, 0.2461], ["C", 0.8333, 0.5, 0.2461], ["C", 0.0, 0.8333, 0.2461], ["C", 0.0, 0.3333, 0.2461], ["H", 0.1667, 0.6667, 0.2707], ["H", 0.3333, 0.0, 0.2707], ["H", 0.1667, 0.1667, 0.2707], ["H", 0.3333, 0.5, 0.2707], ["H", 0.5, 0.8333, 0.2707], ["H", 0.5, 0.3333, 0.2707], ["H", 0.6667, 0.6667, 0.2707], ["H", 0.8333, 0.0, 0.2707], ["H", 0.6667, 0.1667, 0.2707], ["H", 0.8333, 0.5, 0.2707], ["H", 0.0, 0.8333, 0.2707], ["H", 0.0, 0.3333, 0.2707], ["O", 0.8884, 0.1248, 0.7821], ["Hf", 0.5065, 0.3249, 0.8757], ["O", 0.9663, 0.8176, 0.8523], ["O", 0.671, 0.3603, 0.9614], ["O", 0.5606, 0.2019, 0.8458], ["O", 0.6779, 0.8451, 0.6677], ["Hf", 0.448, 0.044, 0.8146], ["O", 0.7899, 0.0873, 0.8392], ["O", 0.7051, 0.4408, 0.9003], ["N", 0.8382, 0.1807, 0.9592], ["Al", 0.3912, 0.7291, 0.8631], ["O", 0.8757, 0.8578, 0.7272], ["N", 0.6538, 0.3164, 0.6727], ["Hf", 0.8361, 0.6254, 0.8728], ["O", 0.4444, 0.6891, 0.8994], ["O", 0.1934, 0.346, 0.9614], ["O", 0.4716, 0.9345, 0.7768], ["O", 0.4217, 0.621, 0.8359], ["O", 0.0476, 0.7265, 0.7272], ["Hf", 0.286, 0.8256, 0.7509], ["Hf", 0.2123, 0.2119, 0.6957], ["O", 0.2359, 0.9708, 0.8252], ["Hf", 0.6645, 0.0982, 0.8679], ["Hf", 0.961, 0.549, 0.759], ["Hf", 0.6894, 0.0591, 0.7606], ["N", 0.0033, 0.5048, 0.6723], ["O", 0.978, 0.0873, 0.8952], ["Hf", 0.1455, 0.6487, 0.9334], ["O", 0.1575, 0.4876, 0.9081], ["O", 0.1452, 0.8247, 0.9613], ["O", 0.6101, 0.1519, 0.7286], ["O", 0.2957, 0.1984, 0.8717], ["N", 0.8295, 0.6523, 0.6722], ["Hf", 0.3284, 0.4902, 0.9313], ["N", 0.6499, 0.8978, 0.7287], ["O", 0.4715, 0.4437, 0.9093], ["O", 0.3906, 0.1571, 0.7835], ["O", 0.6659, 0.8475, 0.9604], ["Al", 0.0051, 0.6791, 0.6861], ["O", 0.2057, 0.6392, 0.8502], ["O", 0.8163, 0.7277, 0.9124], ["N", 0.1785, 0.3462, 0.6694], ["O", 0.3267, 0.1592, 0.9619], ["Hf", 0.0942, 0.0296, 0.8717], ["Al", 0.4199, 0.4807, 0.75], ["O", 0.1907, 0.2979, 0.7879], ["Hf", 0.1939, 0.5166, 0.6953], ["O", 0.0249, 0.4327, 0.7262], ["Hf", 0.669, 0.5351, 0.936], ["Hf", 0.0506, 0.2807, 0.7541], ["O", 0.8811, 0.6259, 0.7889], ["O", 0.1107, 0.1128, 0.7386], ["O", 0.0214, 0.4159, 0.7823], ["Hf", 0.8273, 0.3216, 0.6994], ["Hf", 0.1866, 0.1046, 0.7925], ["O", 0.5051, 0.5198, 0.9638], ["Hf", 0.6522, 0.4993, 0.6959], ["Al", 0.9558, 0.1769, 0.8214], ["N", 0.331, 0.6581, 0.959], ["Hf", 0.6956, 0.2093, 0.9329], ["N", 0.3201, 0.7061, 0.7219], ["Hf", 0.8566, 0.0319, 0.933], ["Al", 0.7033, 0.7724, 0.7461], ["O", 0.3486, 0.6582, 0.6642], ["Hf", 0.4998, 0.8445, 0.933], ["Hf", 0.5862, 0.3057, 0.7597], ["O", 0.3345, 0.1657, 0.6665], ["O", 0.9973, 0.6148, 0.9009], ["O", 0.6341, 0.5263, 0.8481], ["N", 0.975, 0.9745, 0.9604], ["O", 0.9333, 0.5534, 0.8433], ["O", 0.6954, 0.7691, 0.7862], ["O", 0.6551, 0.2024, 0.7876], ["N", 0.1714, 0.6911, 0.7869], ["N", 0.5005, 0.0214, 0.9585], ["Hf", 0.3294, 0.0249, 0.9307], ["O", 0.5041, 0.1654, 0.9055], ["O", 0.3167, 0.8377, 0.9135], ["Hf", 0.0155, 0.4581, 0.8724], ["O", 0.0558, 0.0873, 0.8283], ["O", 0.0022, 0.5128, 0.9633], ["O", 0.3864, 0.5749, 0.7798], ["O", 0.1227, 0.9346, 0.9106], ["Hf", 0.2143, 0.5343, 0.8087], ["Hf", 0.4949, 0.8184, 0.694], ["N", 0.4893, 0.9812, 0.6708], ["O", 0.2725, 0.9861, 0.7244], ["O", 0.5796, 0.603, 0.7281], ["O", 0.5034, 0.4931, 0.667], ["O", 0.0615, 0.356, 0.838], ["N", 0.668, 0.0109, 0.9093], ["O", 0.1557, 0.8194, 0.6677], ["O", 0.8244, 0.2872, 0.8904], ["O", 0.2546, 0.3962, 0.7273], ["O", 0.827, 0.1607, 0.6686], ["Al", 0.0634, 0.9137, 0.7352], ["O", 0.4761, 0.915, 0.8489], ["Hf", 0.4558, 0.1194, 0.6968], ["Hf", 0.5644, 0.6006, 0.8101], ["Hf", 0.0517, 0.7518, 0.8153], ["N", 0.77, 0.4427, 0.7318], ["O", 0.0818, 0.9014, 0.7759], ["O", 0.8445, 0.669, 0.9645], ["O", 0.5285, 0.4445, 0.7786], ["Al", 0.9793, 0.8289, 0.9398], ["Hf", 0.8414, 0.9955, 0.6968], ["N", 0.027, 0.0348, 0.6737], ["O", 0.8666, 0.1665, 0.7253], ["O", 0.4539, 0.301, 0.7219]]}, "structure_after_r2scan": {"lattice_angstrom": [[9.228, 5.328, 0.0], [-9.228, 5.328, 0.0], [0.0, 0.0, 43.486]], "sites_fractional": [["Si", 0.0014, 0.4994, 0.6313], ["Si", 0.166, 0.8314, 0.6301], ["Si", 0.0058, 0.0033, 0.6318], ["Si", 0.1681, 0.3346, 0.6296], ["Si", 0.3371, 0.6639, 0.627], ["Si", 0.3341, 0.1664, 0.6272], ["Si", 0.5008, 0.4979, 0.6297], ["Si", 0.6726, 0.8347, 0.6294], ["Si", 0.4989, 0.9962, 0.6309], ["Si", 0.6647, 0.3288, 0.6323], ["Si", 0.8333, 0.6641, 0.6322], ["Si", 0.8335, 0.1646, 0.6303], ["C", 0.1685, 0.6652, 0.6156], ["C", 0.3335, 0.9979, 0.6157], ["C", 0.1683, 0.1677, 0.615], ["C", 0.3354, 0.4977, 0.6144], ["C", 0.5038, 0.8333, 0.6155], ["C", 0.5023, 0.3323, 0.6154], ["C", 0.6684, 0.6661, 0.6163], ["C", 0.8374, 0.001, 0.616], ["C", 0.6661, 0.1641, 0.6166], ["C", 0.8329, 0.497, 0.6169], ["C", 0.9994, 0.8327, 0.6166], ["C", 0.9993, 0.3324, 0.6162], ["Si", 0.1661, 0.6659, 0.5723], ["Si", 0.3332, 0.9992, 0.5722], ["Si", 0.1664, 0.1666, 0.572], ["Si", 0.3337, 0.499, 0.5717], ["Si", 0.5011, 0.8339, 0.572], ["Si", 0.5011, 0.3335, 0.5722], ["Si", 0.6674, 0.6667, 0.5726], ["Si", 0.8343, 0.0002, 0.5725], ["Si", 0.6665, 0.1665, 0.5728], ["Si", 0.833, 0.4991, 0.5731], ["Si", 0.9993, 0.8332, 0.573], ["Si", 0.9995, 0.3333, 0.5726], ["C", 0.1667, 0.5, 0.5579], ["C", 0.3333, 0.8333, 0.5579], ["C", 0.1667, 1.0, 0.5579], ["C", 0.3333, 0.3333, 0.5579], ["C", 0.5, 0.6667, 0.5579], ["C", 0.5, 0.1667, 0.5579], ["C", 0.6667, 0.5, 0.5579], ["C", 0.8333, 0.8333, 0.5579], ["C", 0.6667, 1.0, 0.5579], ["C", 0.8333, 0.3333, 0.5579], ["C", 0.0, 0.6667, 0.5579], ["C", 0.0, 0.1667, 0.5579], ["Si", 0.1667, 0.5, 0.5144], ["Si", 0.3333, 0.8333, 0.5144], ["Si", 0.1667, 1.0, 0.5144], ["Si", 0.3333, 0.3333, 0.5144], ["Si", 0.5, 0.6667, 0.5144], ["Si", 0.5, 0.1667, 0.5144], ["Si", 0.6667, 0.5, 0.5144], ["Si", 0.8333, 0.8333, 0.5144], ["Si", 0.6667, 1.0, 0.5144], ["Si", 0.8333, 0.3333, 0.5144], ["Si", 0.0, 0.6667, 0.5144], ["Si", 0.0, 0.1667, 0.5144], ["C", 0.1667, 0.6667, 0.4999], ["C", 0.3333, 0.0, 0.4999], ["C", 0.1667, 0.1667, 0.4999], ["C", 0.3333, 0.5, 0.4999], ["C", 0.5, 0.8333, 0.4999], ["C", 0.5, 0.3333, 0.4999], ["C", 0.6667, 0.6667, 0.4999], ["C", 0.8333, 0.0, 0.4999], ["C", 0.6667, 0.1667, 0.4999], ["C", 0.8333, 0.5, 0.4999], ["C", 0.0, 0.8333, 0.4999], ["C", 0.0, 0.3333, 0.4999], ["Si", 0.1667, 0.6667, 0.4565], ["Si", 0.3333, 0.0, 0.4565], ["Si", 0.1667, 0.1667, 0.4565], ["Si", 0.3333, 0.5, 0.4565], ["Si", 0.5, 0.8333, 0.4565], ["Si", 0.5, 0.3333, 0.4565], ["Si", 0.6667, 0.6667, 0.4565], ["Si", 0.8333, 0.0, 0.4565], ["Si", 0.6667, 0.1667, 0.4565], ["Si", 0.8333, 0.5, 0.4565], ["Si", 0.0, 0.8333, 0.4565], ["Si", 0.0, 0.3333, 0.4565], ["C", 1.0, 0.5, 0.4421], ["C", 0.1667, 0.8333, 0.4421], ["C", 0.0, 0.0, 0.4421], ["C", 0.1667, 0.3333, 0.4421], ["C", 0.3333, 0.6667, 0.4421], ["C", 0.3333, 0.1667, 0.4421], ["C", 0.5, 0.5, 0.4421], ["C", 0.6667, 0.8333, 0.4421], ["C", 0.5, 1.0, 0.4421], ["C", 0.6667, 0.3333, 0.4421], ["C", 0.8333, 0.6667, 0.4421], ["C", 0.8333, 0.1667, 0.4421], ["Si", 1.0, 0.5, 0.3986], ["Si", 0.1667, 0.8333, 0.3986], ["Si", 0.0, 0.0, 0.3986], ["Si", 0.1667, 0.3333, 0.3986], ["Si", 0.3333, 0.6667, 0.3986], ["Si", 0.3333, 0.1667, 0.3986], ["Si", 0.5, 0.5, 0.3986], ["Si", 0.6667, 0.8333, 0.3986], ["Si", 0.5, 1.0, 0.3986], ["Si", 0.6667, 0.3333, 0.3986], ["Si", 0.8333, 0.6667, 0.3986], ["Si", 0.8333, 0.1667, 0.3986], ["C", 0.1667, 0.6667, 0.3841], ["C", 0.3333, 0.0, 0.3841], ["C", 0.1667, 0.1667, 0.3841], ["C", 0.3333, 0.5, 0.3841], ["C", 0.5, 0.8333, 0.3841], ["C", 0.5, 0.3333, 0.3841], ["C", 0.6667, 0.6667, 0.3841], ["C", 0.8333, 0.0, 0.3841], ["C", 0.6667, 0.1667, 0.3841], ["C", 0.8333, 0.5, 0.3841], ["C", 0.0, 0.8333, 0.3841], ["C", 0.0, 0.3333, 0.3841], ["H", 0.1667, 0.6667, 0.3595], ["H", 0.3333, 0.0, 0.3595], ["H", 0.1667, 0.1667, 0.3595], ["H", 0.3333, 0.5, 0.3595], ["H", 0.5, 0.8333, 0.3595], ["H", 0.5, 0.3333, 0.3595], ["H", 0.6667, 0.6667, 0.3595], ["H", 0.8333, 0.0, 0.3595], ["H", 0.6667, 0.1667, 0.3595], ["H", 0.8333, 0.5, 0.3595], ["H", 0.0, 0.8333, 0.3595], ["H", 0.0, 0.3333, 0.3595], ["Si", 0.9988, 0.5001, 0.0006], ["Si", 0.1615, 0.8308, 0.001], ["Si", 0.9941, 0.996, 0.9992], ["Si", 0.1676, 0.3328, 0.9992], ["Si", 0.3311, 0.6639, 0.9989], ["Si", 0.3279, 0.1652, 0.9997], ["Si", 0.4979, 0.5034, 0.002], ["Si", 0.6664, 0.8372, 0.9993], ["Si", 0.4978, 0.0038, 0.9984], ["Si", 0.6649, 0.3376, 0.001], ["Si", 0.8346, 0.6672, 0.0028], ["Si", 0.8341, 0.171, 0.9991], ["C", 0.1664, 0.6671, 0.0144], ["C", 0.33, 0.999, 0.014], ["C", 0.1625, 0.1648, 0.0139], ["C", 0.3314, 0.5002, 0.015], ["C", 0.4979, 0.8345, 0.0131], ["C", 0.4966, 0.3341, 0.0142], ["C", 0.6671, 0.6699, 0.0145], ["C", 0.8311, 0.0022, 0.0143], ["C", 0.6653, 0.1697, 0.0137], ["C", 0.8321, 0.4995, 0.0155], ["C", 0.9991, 0.8335, 0.0156], ["C", 0.0013, 0.3346, 0.0139], ["Si", 0.1672, 0.6668, 0.0578], ["Si", 0.3326, 0.9994, 0.0576], ["Si", 0.1655, 0.1661, 0.0574], ["Si", 0.3326, 0.5, 0.058], ["Si", 0.4995, 0.8336, 0.0572], ["Si", 0.499, 0.333, 0.0579], ["Si", 0.6668, 0.6679, 0.0581], ["Si", 0.8329, 0.0006, 0.0576], ["Si", 0.6664, 0.1669, 0.0575], ["Si", 0.8332, 0.4994, 0.0584], ["Si", 0.0002, 0.8337, 0.0584], ["Si", 0.0004, 0.3332, 0.0575], ["C", 0.1667, 0.5, 0.0723], ["C", 0.3333, 0.8333, 0.0723], ["C", 0.1667, 1.0, 0.0723], ["C", 0.3333, 0.3333, 0.0723], ["C", 0.5, 0.6667, 0.0723], ["C", 0.5, 0.1667, 0.0723], ["C", 0.6667, 0.5, 0.0723], ["C", 0.8333, 0.8333, 0.0723], ["C", 0.6667, 1.0, 0.0723], ["C", 0.8333, 0.3333, 0.0723], ["C", 0.0, 0.6667, 0.0723], ["C", 0.0, 0.1667, 0.0723], ["Si", 0.1667, 0.5, 0.1158], ["Si", 0.3333, 0.8333, 0.1158], ["Si", 0.1667, 1.0, 0.1158], ["Si", 0.3333, 0.3333, 0.1158], ["Si", 0.5, 0.6667, 0.1158], ["Si", 0.5, 0.1667, 0.1158], ["Si", 0.6667, 0.5, 0.1158], ["Si", 0.8333, 0.8333, 0.1158], ["Si", 0.6667, 1.0, 0.1158], ["Si", 0.8333, 0.3333, 0.1158], ["Si", 0.0, 0.6667, 0.1158], ["Si", 0.0, 0.1667, 0.1158], ["C", 0.1667, 0.6667, 0.1303], ["C", 0.3333, 0.0, 0.1303], ["C", 0.1667, 0.1667, 0.1303], ["C", 0.3333, 0.5, 0.1303], ["C", 0.5, 0.8333, 0.1303], ["C", 0.5, 0.3333, 0.1303], ["C", 0.6667, 0.6667, 0.1303], ["C", 0.8333, 0.0, 0.1303], ["C", 0.6667, 0.1667, 0.1303], ["C", 0.8333, 0.5, 0.1303], ["C", 0.0, 0.8333, 0.1303], ["C", 0.0, 0.3333, 0.1303], ["Si", 0.1667, 0.6667, 0.1737], ["Si", 0.3333, 0.0, 0.1737], ["Si", 0.1667, 0.1667, 0.1737], ["Si", 0.3333, 0.5, 0.1737], ["Si", 0.5, 0.8333, 0.1737], ["Si", 0.5, 0.3333, 0.1737], ["Si", 0.6667, 0.6667, 0.1737], ["Si", 0.8333, 0.0, 0.1737], ["Si", 0.6667, 0.1667, 0.1737], ["Si", 0.8333, 0.5, 0.1737], ["Si", 0.0, 0.8333, 0.1737], ["Si", 0.0, 0.3333, 0.1737], ["C", 1.0, 0.5, 0.1881], ["C", 0.1667, 0.8333, 0.1881], ["C", 0.0, 0.0, 0.1881], ["C", 0.1667, 0.3333, 0.1881], ["C", 0.3333, 0.6667, 0.1881], ["C", 0.3333, 0.1667, 0.1881], ["C", 0.5, 0.5, 0.1881], ["C", 0.6667, 0.8333, 0.1881], ["C", 0.5, 1.0, 0.1881], ["C", 0.6667, 0.3333, 0.1881], ["C", 0.8333, 0.6667, 0.1881], ["C", 0.8333, 0.1667, 0.1881], ["Si", 1.0, 0.5, 0.2316], ["Si", 0.1667, 0.8333, 0.2316], ["Si", 0.0, 0.0, 0.2316], ["Si", 0.1667, 0.3333, 0.2316], ["Si", 0.3333, 0.6667, 0.2316], ["Si", 0.3333, 0.1667, 0.2316], ["Si", 0.5, 0.5, 0.2316], ["Si", 0.6667, 0.8333, 0.2316], ["Si", 0.5, 1.0, 0.2316], ["Si", 0.6667, 0.3333, 0.2316], ["Si", 0.8333, 0.6667, 0.2316], ["Si", 0.8333, 0.1667, 0.2316], ["C", 0.1667, 0.6667, 0.2461], ["C", 0.3333, 0.0, 0.2461], ["C", 0.1667, 0.1667, 0.2461], ["C", 0.3333, 0.5, 0.2461], ["C", 0.5, 0.8333, 0.2461], ["C", 0.5, 0.3333, 0.2461], ["C", 0.6667, 0.6667, 0.2461], ["C", 0.8333, 0.0, 0.2461], ["C", 0.6667, 0.1667, 0.2461], ["C", 0.8333, 0.5, 0.2461], ["C", 0.0, 0.8333, 0.2461], ["C", 0.0, 0.3333, 0.2461], ["H", 0.1667, 0.6667, 0.2707], ["H", 0.3333, 0.0, 0.2707], ["H", 0.1667, 0.1667, 0.2707], ["H", 0.3333, 0.5, 0.2707], ["H", 0.5, 0.8333, 0.2707], ["H", 0.5, 0.3333, 0.2707], ["H", 0.6667, 0.6667, 0.2707], ["H", 0.8333, 0.0, 0.2707], ["H", 0.6667, 0.1667, 0.2707], ["H", 0.8333, 0.5, 0.2707], ["H", 0.0, 0.8333, 0.2707], ["H", 0.0, 0.3333, 0.2707], ["O", 0.8789, 0.1126, 0.7815], ["Hf", 0.4979, 0.3145, 0.8758], ["O", 0.9715, 0.8024, 0.8542], ["O", 0.6672, 0.3553, 0.9621], ["O", 0.5614, 0.1946, 0.8476], ["O", 0.6813, 0.8487, 0.668], ["Hf", 0.4539, 0.0393, 0.8152], ["O", 0.8029, 0.1002, 0.8392], ["O", 0.698, 0.4299, 0.9009], ["N", 0.8327, 0.1781, 0.9596], ["Al", 0.3859, 0.7242, 0.8622], ["O", 0.8656, 0.8372, 0.7264], ["N", 0.6521, 0.3161, 0.6731], ["Hf", 0.8266, 0.6113, 0.8731], ["O", 0.439, 0.6853, 0.8985], ["O", 0.1889, 0.3412, 0.9617], ["O", 0.4654, 0.9248, 0.7777], ["O", 0.411, 0.614, 0.8349], ["O", 0.0474, 0.724, 0.727], ["Hf", 0.2801, 0.8306, 0.7505], ["Hf", 0.2023, 0.2057, 0.6934], ["O", 0.2367, 0.9489, 0.8263], ["Hf", 0.6693, 0.0931, 0.8676], ["Hf", 0.9636, 0.5486, 0.7601], ["Hf", 0.6817, 0.0483, 0.761], ["N", 0.0073, 0.5054, 0.6722], ["O", 0.9723, 0.0798, 0.8966], ["Hf", 0.1413, 0.6436, 0.9331], ["O", 0.1564, 0.4818, 0.9078], ["O", 0.1426, 0.8196, 0.9618], ["O", 0.5791, 0.1307, 0.7313], ["O", 0.2874, 0.1858, 0.8693], ["N", 0.8319, 0.6499, 0.672], ["Hf", 0.3241, 0.4833, 0.9317], ["N", 0.6499, 0.8932, 0.7285], ["O", 0.4648, 0.4339, 0.9095], ["O", 0.3919, 0.1543, 0.7868], ["O", 0.6629, 0.8448, 0.9607], ["Al", 0.0084, 0.6789, 0.686], ["O", 0.1978, 0.6467, 0.8478], ["O", 0.8112, 0.7176, 0.9124], ["N", 0.1771, 0.3478, 0.6689], ["O", 0.3233, 0.1558, 0.9624], ["Hf", 0.0839, 0.0172, 0.8732], ["Al", 0.4207, 0.452, 0.7482], ["O", 0.1614, 0.2578, 0.7882], ["Hf", 0.1982, 0.5167, 0.6966], ["O", 0.027, 0.431, 0.7262], ["Hf", 0.6637, 0.5257, 0.9364], ["Hf", 0.0395, 0.268, 0.753], ["O", 0.8997, 0.6274, 0.7925], ["O", 0.0582, 0.0995, 0.7289], ["O", 0.0176, 0.4067, 0.7826], ["Hf", 0.8336, 0.326, 0.6982], ["Hf", 0.1851, 0.0834, 0.7985], ["O", 0.5026, 0.5166, 0.9638], ["Hf", 0.6566, 0.503, 0.6961], ["Al", 0.9663, 0.1763, 0.8193], ["N", 0.3283, 0.6533, 0.9588], ["Hf", 0.6875, 0.2027, 0.9334], ["N", 0.3207, 0.7155, 0.7217], ["Hf", 0.8511, 0.0277, 0.9345], ["Al", 0.6966, 0.7635, 0.7459], ["O", 0.3512, 0.6575, 0.6648], ["Hf", 0.496, 0.8394, 0.9327], ["Hf", 0.5876, 0.2959, 0.7608], ["O", 0.3339, 0.1675, 0.6657], ["O", 0.992, 0.6021, 0.9007], ["O", 0.6255, 0.5164, 0.8484], ["N", 0.9718, 0.9701, 0.9608], ["O", 0.9193, 0.5278, 0.8452], ["O", 0.6836, 0.7586, 0.786], ["O", 0.655, 0.1939, 0.7892], ["N", 0.1753, 0.6844, 0.7852], ["N", 0.4957, 0.0155, 0.9586], ["Hf", 0.3235, 0.0186, 0.9318], ["O", 0.4944, 0.1615, 0.9068], ["O", 0.3126, 0.8331, 0.9138], ["Hf", 0.0082, 0.4396, 0.8734], ["O", 0.0381, 0.0637, 0.8305], ["O", 0.0008, 0.5103, 0.9635], ["O", 0.3741, 0.5374, 0.7795], ["O", 0.1164, 0.9252, 0.9118], ["Hf", 0.2143, 0.5265, 0.807], ["Hf", 0.4965, 0.8224, 0.6934], ["N", 0.4893, 0.9854, 0.6708], ["O", 0.258, 0.9947, 0.7219], ["O", 0.5748, 0.5952, 0.7283], ["O", 0.5074, 0.4933, 0.6671], ["O", 0.0723, 0.3546, 0.8383], ["N", 0.6648, 0.0077, 0.9098], ["O", 0.1553, 0.8189, 0.6672], ["O", 0.8219, 0.2807, 0.8916], ["O", 0.2482, 0.3849, 0.7275], ["O", 0.8305, 0.1629, 0.6687], ["Al", 0.0571, 0.9124, 0.7328], ["O", 0.4829, 0.9091, 0.8488], ["Hf", 0.4534, 0.1222, 0.6962], ["Hf", 0.5565, 0.5896, 0.8097], ["Hf", 0.0674, 0.7239, 0.8222], ["N", 0.7692, 0.4345, 0.7325], ["O", 0.094, 0.9172, 0.7722], ["O", 0.8401, 0.6638, 0.9647], ["O", 0.5379, 0.4385, 0.7793], ["Al", 0.9731, 0.8222, 0.9404], ["Hf", 0.8494, 0.9983, 0.6991], ["N", 0.0199, 0.0294, 0.6711], ["O", 0.8466, 0.1686, 0.7263], ["O", 0.4495, 0.3061, 0.7245]]}, "definitions": "The barrier for holes is the channel's valence edge less the insulator's, and that for electrons is the insulator's conduction edge less the channel's. By our own rule, the glass's valence edge passes over one filled level for every 20 anions, which in oxides usually puts it 0.2 to 0.7 eV under the highest, and with nitrogen can put it further. Its conduction edge passes over up to as many empty levels that are spread over fewer than ten atoms.", "run_times": ["r²SCAN and HSE06 on the channel's crystal (8 atoms): 8 s on 16 vCPUs (Intel Xeon).", "melt, quench and vibrations of the glass with PET-MAD, 6 runs (109 atoms): 2,021 to 3,197 s each on 4 vCPUs (AMD EPYC).", "r²SCAN relaxation of the glass in the DFT code, 6 runs (109 atoms): 165 to 440 s each on 16 vCPUs (AMD EPYC).", "levels of the glass in the DFT code, once with HSE06 and twice with dielectric-dependent PBE0, 6 runs (109 atoms): 573 to 859 s each on 16 vCPUs (AMD EPYC, Intel Xeon).", "melt and quench of the insulator on the channel with PET-MAD, 10 runs (277 atoms): 1,428 to 2,569 s each on 16 vCPUs (AMD EPYC).", "r²SCAN relaxation of the stack in the DFT code, 10 runs (373 atoms): 226 to 657 s each on 16 vCPUs (AMD EPYC, Intel Xeon)."]}